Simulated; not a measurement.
{"formula": "KCuRhF6", "space_group": "Imma", "property": "altermagnetism and spin splitting", "method": {"name": "r²SCAN+U (U = 3 eV on Cu)", "program": "dft", "known_error": "Its classing of a given order agreed with a second analysis for all 137 antiferromagnets in our tests, and r²SCAN overstated the largest splitting by 40% in the one metal that we set against photoemission (Yang et al., arXiv:2405.12575)."}, "notes": ["These values belong to the calculated collinear order, which may well not be the real one, and another order would have others.", "The remaining notes are on the crystal's structure and ground state.", "In our tests on five chlorides and bromides, the gap in r²SCAN with a U was up to 1.5 eV too narrow. We have tested no fluoride, whose gap may be several eV too narrow.", "r²SCAN+U can choose the wrong magnetic order, or give one to a crystal that really has none.", "Where Cu is beyond divalent, the gap and the moments can be false: r²SCAN with a U gave both to LaCuO₃, whose films are paramagnetic metals (Wang et al., arXiv:2504.07369, 2025)."], "caution": "Some of these results are doubtful; see the notes after them.", "structure": {"cell": {"a": 6.983, "b": 7.27, "c": 10.776}, "sites": [["K", "4e", 0, 0.25, 0.5682], ["Cu", "4c", 0.25, 0.25, 0.25], ["Rh", "4a", 0, 0, 0], ["F", "4e", 0, 0.25, 0.3097], ["F", "4e", 0, 0.25, 0.9257], ["F", "16j", 0.213, 0.0473, 0.1164]], "relaxed_in": "r²SCAN+U (U = 3 eV on Cu)", "starting_structure": "a calculated one from the Alexandria database"}, "values": {"is_altermagnet": true, "largest_spin_moment_within_a_sphere_μB": 0.8, "wave_type": "d", "mean_splitting_in_the_top_1_eV_of_filled_states_eV": 0.011, "mean_splitting_in_the_bottom_1_eV_of_empty_states_eV": 0.046, "largest_splitting_in_those_filled_states_eV": 0.065, "is_clearly_below_other_sorts_of_order": false, "best_other_order_less_best_altermagnet_meV_per_magnetic_atom": 0.2}, "ground_state": {"method": "r²SCAN+U", "program": "dft", "energy_above_hull_meV_per_atom": 16, "magnetic_order": "antiferromagnetic"}, "notes_on_the_results": {"notes": ["In the calculated order, spins are opposed in all of the Cu–Cu pairs at 3.49 Å. The real crystal's pattern can be another.", "It is an altermagnet, of d-wave type. No translation or inversion takes one spin's atoms to the other's, but a twofold rotation does. So the two spins' bands are split, with a sign that changes across two surfaces through Γ. Of the orders that were searched, the best that isn't an altermagnet lies within 0.5 meV per Cu of it, which is too close to rank. That compares the best order of each sort on the structure and k-points of the search's rougher runs, and so leaves out what each gains by relaxing. An order that alternates from cell to cell is no altermagnet. For each of the 4 distinct ways to double the cell, the one that is most like this order was also run, with no atom moved from this order's own relaxed structure. The lowest of those, which alternates across the (011) planes, lies within 0.5 meV per Cu of it, which is too close to rank. The energy that is given for the best other order counts the lowest of the doubled cells too.", "The splittings leave out spin–orbit coupling, and are between each band and the same band of the other spin at its k-point. A mean splitting is over a mesh of 251 k-points that is skewed to keep off the planes where symmetry allows no splitting. The largest splitting found in the top 1 eV of the filled states is 0.065 eV, between −0.15 and −0.08 eV from the valence top, at the zone-boundary point k = (0.5, 0, 0.5). Bands are paired in order of energy, which understates a splitting where they cross. Here k is in the reciprocal axes of the conventional cell."]}, "run_times": {"this_property": ["r²SCAN+U single point with band energies (18 atoms, 144 k-points, bands at 125 k-points, spin-polarised): 58 s on 16 vCPUs (Intel Xeon).", "r²SCAN+U single point, 5 runs (spin-polarised): from 15 s (18 atoms, 128 k-points) to 1.9 min (36 atoms, 64 k-points) on 16 vCPUs (Intel Xeon), summing to 5.6 min.", "Together these used 1.8 vCPU-hours."]}}